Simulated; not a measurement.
{"formula": "Ba2NiPdSb2", "space_group": "P-6m2", "property": "magnetic ground state among collinear orders", "method": {"name": "r²SCAN+rVV10", "program": "dft", "known_error": "On metals of V to Ni other than oxides and halides in our tests, it told rightly whether a magnet has a net moment or is an antiferromagnet in 82 of 96, made strong magnets' net moments 14% too large on average, and gave moments to 13 of 22 that have no magnetic order. Its competing phases and elements may have used any of our builds. Put on one zero, their energies agreed within 0.13 meV per atom in nine of ten, but about one magnetic run in fifty ended in another state."}, "notes": ["The moments are spins alone, and a site's is that within a sphere whose radius is about 0.4 of its atom's shortest bond.", "A label such as Sb2 counts that element's sites, in the structure's order.", "The values with spin–orbit coupling rest on a further run, with no atom moved and the spins started along c. All the others leave it out.", "Moments that are too large can reverse the polarisation's sign, as they do in iron.", "In our tests, without rVV10, r²SCAN made most magnetic metals' net moments too large, a few by over half. A weak moment can be several times too large, and even a large one may not be real."], "caution": "Some of these results are doubtful; see the notes after them.", "values": {"magnetic_order": "ferromagnetic", "kind_of_order_is_decided_in_this_method": false, "net_moment_μB_per_formula_unit": 0.53, "magnetisation_T": 0.036, "site_moments_μB": {"Ni": 0.39, "Sb2": 0.04}, "spin_polarisation_at_fermi_level_percent": -48, "with_spin_orbit": {"sizes_of_spin_moments_μB": {"Ni": 0.47}, "net_spin_moment_μB_per_formula_unit": 0.59}, "without_it_on_the_same_k_points": {"sizes_of_spin_moments_μB": {"Ni": 0.48}, "net_spin_moment_μB_per_formula_unit": 0.59}, "list_of_orders": [{"order": "parallel spins (0.3 μB on Ni)", "energy_meV_per_magnetic_atom": 0}, {"order": "spins opposed in all of the Ni–Ni pairs at 9.86 Å (0.3 μB on Ni)", "energy_meV_per_magnetic_atom": 0.1}, {"order": "no moments", "energy_meV_per_magnetic_atom": 14.9}]}, "structure": {"cell": {"a": 4.504, "c": 9.837}, "sites": [["Ba", "2g", 0, 0, 0.2502], ["Ni", "1c", "1/3", "2/3", 0], ["Pd", "1f", "2/3", "1/3", 0.5], ["Sb", "1d", "1/3", "2/3", 0.5], ["Sb", "1e", "2/3", "1/3", 0]], "relaxed_in": "r²SCAN+rVV10", "starting_structure": "a calculated one from the Open Quantum Materials Database"}, "ground_state": {"method": "r²SCAN+rVV10", "program": "dft", "energy_above_hull_meV_per_atom": 81}, "notes_on_the_results": {"notes": ["By their coarse meshes of k-points, the list's energies can be several meV off.", "The polarisation is averaged over about 0.1 eV, and is negative since it favours the minority spin.", "The magnetic order is undecided, since the lowest states are too close to rank with confidence. One of them has opposed spins and no net moment, and the values are for another. DFT often gives a metal weak moments that the real one lacks, so this one's may not be real.", "This is the lowest state found from six collinear starts. The list's distances and energies, per Ni, are from rougher runs with fewer k-points, on the structure relaxed from parallel spins. With the two compared states relaxed and with the full k-points, the best other state lies 0.4 meV per Ni higher."]}}